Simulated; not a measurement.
{"formula": "Hf2VZn", "space_group": "P4/mmm", "property": "plasma frequency and Fermi velocity", "method": {"name": "r²SCAN", "program": "The DFT code and BoltzTraP2 26.3.1", "known_error": "In our tests on 28 metals, its plasma frequencies missed the measured ones by 13% in the median and were mostly too high, most of all in the magnets Fe and FeSn, at 1.7 and 2.6 times the measured."}, "notes": ["BoltzTraP2 interpolated the bands from 354 irreducible k-points. The sums over the Fermi surface are at 300 K, without spin–orbit coupling. The plasma frequency is Drude's, unscreened. All electrons are taken to have one mean free path λ, which isn't calculated. Correlations that make electrons heavier are left out.", "These are the figures of the magnetic order that is given, and can change much with that order.", "The remaining notes are on the crystal's structure and ground state.", "r²SCAN can give a metal moments that are too large, or that the real one lacks, and can choose the wrong order."], "structure": {"cell": {"a": 3.309, "c": 6.686}, "sites": [["Hf", "2g", 0, 0, 0.2519], ["V", "1c", 0.5, 0.5, 0], ["Zn", "1d", 0.5, 0.5, 0.5]], "relaxed_in": "r²SCAN", "starting_structure": "a calculated one from the Alexandria database"}, "values": {"plasma_frequency_eV": 2.01, "rms_fermi_velocity_1e5_m_per_s": 2.94, "resistivity_times_mean_free_path_1e-16_ohm_m2": 39.8, "lowest_plasma_frequency_eV": 1.77, "highest_plasma_frequency_eV": 2.12, "resistivity_times_mean_free_path_along_best_axis_1e-16_ohm_m2": 37.8, "resistivity_times_mean_free_path_along_worst_axis_1e-16_ohm_m2": 44.6}, "ground_state": {"method": "r²SCAN", "program": "dft", "energy_above_hull_meV_per_atom": 0, "magnetic_order": "antiferromagnetic"}, "notes_on_the_results": {"notes": ["The plasma frequency is 2.12 eV in the ab plane and 1.77 along c, with a root mean square of 2.01. On their own k-mesh, these sums have 0.33 states per eV and atom at the Fermi level.", "The resistivity times λ is 37.8 × 10⁻¹⁶ Ω m² in the ab plane and 44.6 along c, with a harmonic mean of 39.8."]}, "run_times": {"this_property": ["r²SCAN single point with band energies, 5 runs (8 atoms, 1,568 k-points, spin-polarised): from 22 s (bands at 60 k-points) to 43 s (bands at 320 k-points) on 16 vCPUs (AMD EPYC), summing to 2.8 min.", "BoltzTraP2, band interpolation and Boltzmann transport, 3 runs (8 atoms): from 3 s (16 bands, 60 irreducible k-points) to 5 s (18 bands, 354 irreducible k-points) on 4 vCPUs (Intel Xeon), summing to 12 s.", "Together these used 45 vCPU-minutes."]}}